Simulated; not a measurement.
{"formula": "ZrCo3Ga2", "space_group": "P-3m1", "property": "electric field gradients and quadrupole couplings", "method": {"name": "r²SCAN", "program": "dft", "known_error": "In our tests on 74 crystals, none a known magnet or with a U, 83 quadrupole couplings lay typically 10% from the measured ones, but small ones can be far off, and in four salts with nearly degenerate d orbitals Fe's Mössbauer splittings were mostly 1.6 to 3 times too large."}, "notes": ["The gradients are for atoms at rest. Vzz is the tensor's principal value of largest size. A coupling is the size of eQVzz/h, for the isotope's tabulated quadrupole moment Q (Stone, IAEA, INDC(NDS)-0833, 2021). A site's number counts its element's sites in the structure's order.", "The gradients are those of the magnetic state, whose order, uneven filling of the orbitals or slight distortion can give a site a gradient or an asymmetry that the structure's symmetry forbids. Where it makes a site's atoms differ, the largest is given. An NQR line leaves out the hyperfine field of that order, which would split it.", "The remaining notes are on the crystal's structure and ground state.", "r²SCAN puts the magnetic metals Cr, Fe and Co too low in energy beside many of their compounds, so one that has been made can seem unstable, most of all where that element is among its competing phases.", "r²SCAN can give a metal moments that are too large, or that the real one lacks, and can choose the wrong order."], "caution": "Some of these results are doubtful; see the notes after them.", "values": {"sites": {"Zr": {"Vzz_1e21_V_per_m2": -1.01, "asymmetry": 0.2, "isotope": "91Zr", "quadrupole_coupling_size_MHz": 4.3, "highest_NQR_line_MHz": 1.28}, "Co1": {"Vzz_1e21_V_per_m2": -1.13, "asymmetry": 0.78, "isotope": "59Co", "quadrupole_coupling_size_MHz": 11.5, "highest_NQR_line_MHz": 2.3}, "Co2": {"Vzz_1e21_V_per_m2": 1.14, "asymmetry": 0.79, "isotope": "59Co", "quadrupole_coupling_size_MHz": 11.6, "highest_NQR_line_MHz": 2.33}, "Co3": {"Vzz_1e21_V_per_m2": 0.57, "asymmetry": 0.2, "isotope": "59Co", "quadrupole_coupling_size_MHz": 5.78, "highest_NQR_line_MHz": 1.23}, "Ga1": {"Vzz_1e21_V_per_m2": 2.83, "asymmetry": 0.15, "Vzz_axis": "along c (towards a neighbouring Co)", "isotope": "69Ga", "quadrupole_coupling_size_MHz": 11.7, "highest_NQR_line_MHz": 5.87}, "Ga2": {"Vzz_1e21_V_per_m2": 1.5, "asymmetry": 0.65, "Vzz_axis": "at right angles to c", "isotope": "69Ga", "quadrupole_coupling_size_MHz": 6.2, "highest_NQR_line_MHz": 3.31}, "Ga3": {"Vzz_1e21_V_per_m2": 0.64, "asymmetry": 0.06, "Vzz_axis": "at 76° to its shortest bond (to Co)", "isotope": "69Ga", "quadrupole_coupling_size_MHz": 2.65, "highest_NQR_line_MHz": 1.33}}}, "structure": {"cell": {"a": 4.212, "c": 10.331}, "sites": [["Zr", "2d", "1/3", "2/3", 0.1713], ["Co", "2c", 0, 0, 0.2639], ["Co", "2d", "1/3", "2/3", 0.4243], ["Co", "2d", "1/3", "2/3", 0.9161], ["Ga", "1a", 0, 0, 0], ["Ga", "1b", 0, 0, 0.5], ["Ga", "2d", "1/3", "2/3", 0.6643]], "relaxed_in": "r²SCAN", "starting_structure": "a calculated one from the Alexandria database"}, "ground_state": {"method": "r²SCAN", "program": "dft", "energy_above_hull_meV_per_atom": 36, "magnetic_order": "antiferromagnetic"}, "notes_on_the_results": {"notes": ["By Löwdin's projections, Ga1's p orbital along the axis of Vzz holds 0.90 electrons, and the two across it 0.94 each on average; Ga2's p orbital along the axis of Vzz holds 0.80 electrons, and the two across it 0.82 each on average; Ga3's p orbital along the axis of Vzz holds 0.86 electrons, and the two across it 0.89 each on average. These counts move charge from anions to cations, so they compare only between sites with like neighbours, and to about 0.03 electron. In our tests an imbalance of under 0.2 electron followed the gradient poorly.", "At Zr, Co1, Co2 and Co3, a coarser mesh of k-points may change the gradient by up to a quarter, or by 0.04 × 10²¹ V/m² where it is small.", "The remaining notes are on the crystal's structure and ground state.", "In its magnetic order, a distortion strains the crystal by up to 2.6% and shifts atoms by up to 0.04 Å, which is averaged out in the structure that is given."]}, "run_times": {"this_property": ["r²SCAN single point with electric field gradients, 2 runs (24 atoms, spin-polarised): 1.7 min (294 k-points) and 2.9 min (616 k-points) on 16 vCPUs (AMD EPYC).", "r²SCAN single point (24 atoms, 294 k-points, spin-polarised): 2.0 min on 16 vCPUs (AMD EPYC).", "Together these used 1.8 vCPU-hours."]}}